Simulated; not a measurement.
{"formula": "La2Ni4GaSi", "space_group": "P-3m1", "property": "plasma frequency and Fermi velocity", "method": {"name": "r²SCAN", "program": "The DFT code and BoltzTraP2 26.3.1", "known_error": "In our tests on 28 metals, its plasma frequencies missed the measured ones by 13% in the median and were mostly too high, most of all in the magnets Fe and FeSn, at 1.7 and 2.6 times the measured."}, "notes": ["BoltzTraP2 interpolated the bands from 1103 irreducible k-points. The sums over the Fermi surface are at 300 K, without spin–orbit coupling. The plasma frequency is Drude's, unscreened. All electrons are taken to have one mean free path λ, which isn't calculated. Correlations that make electrons heavier are left out."], "structure": {"cell": {"a": 4.088, "c": 9.875}, "sites": [["La", "2d", "1/3", "2/3", 0.2498], ["Ni", "2d", "1/3", "2/3", 0.5408], ["Ni", "2d", "1/3", "2/3", 0.9552], ["Ga", "1a", 0, 0, 0], ["Si", "1b", 0, 0, 0.5]], "relaxed_in": "r²SCAN", "starting_structure": "a calculated one from the Open Quantum Materials Database"}, "values": {"plasma_frequency_eV": 4.5, "rms_fermi_velocity_1e5_m_per_s": 4.31, "resistivity_times_mean_free_path_1e-16_ohm_m2": 11.6, "lowest_plasma_frequency_eV": 2.92, "highest_plasma_frequency_eV": 5.11, "resistivity_times_mean_free_path_along_best_axis_1e-16_ohm_m2": 9.18, "resistivity_times_mean_free_path_along_worst_axis_1e-16_ohm_m2": 24.9}, "ground_state": {"method": "r²SCAN", "program": "dft", "energy_above_hull_meV_per_atom": 23, "magnetic_order": "none"}, "notes_on_the_results": {"notes": ["The plasma frequency is 5.11 eV in the ab plane and 2.92 along c, with a root mean square of 4.50. On their own k-mesh, these sums have 0.74 states per eV and atom at the Fermi level.", "The resistivity times λ is 9.18 × 10⁻¹⁶ Ω m² in the ab plane and 24.9 along c, with a harmonic mean of 11.6."]}, "run_times": {"this_property": ["r²SCAN single point with band energies (8 atoms, 400 k-points, bands at 69 k-points): 15 s on 4 vCPUs (AMD EPYC).", "r²SCAN single point with band energies, 6 runs (8 atoms, 400 k-points): from 10 s (bands at 183 k-points) to 19 s (bands at 1,103 k-points) on 16 vCPUs (AMD EPYC), summing to 84 s.", "BoltzTraP2, band interpolation and Boltzmann transport, 4 runs (8 atoms, 5 bands): from 4 s (69 irreducible k-points) to 10 s (1,103 irreducible k-points) on 4 vCPUs (AMD EPYC), summing to 26 s.", "Together these used 25 vCPU-minutes."]}}